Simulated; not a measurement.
{"formula": "SmYO2Br2", "space_group": "P4mm", "property": "relaxed structure and formation energy", "method": {"name": "r²SCAN+rVV10", "program": "our DFT code", "known_error": "On layered crystals in our tests, it missed measured formation enthalpies by 0.08 eV per atom and volumes by 1.9% on average. Its competing phases and elements may have used any of our builds. Put on one zero, their energies agreed within 0.13 meV per atom in nine of ten, but about one magnetic run in fifty ended in another state."}, "notes": ["A learned potential took the relaxation's first steps, and DFT finished it. No distortion of lower symmetry was looked for, except any that an order of spins or orbitals brings, so the crystal may be unstable against one.", "The hull is built from a list of measured and predicted phases of these elements, in the same method. Most of those were relaxed by a learned potential and then loosely by DFT, which in a few left the potential's cell as it was.", "A label such as Br1 counts that element's sites, in the structure's order.", "Our list of phases has no other structure of this formula, so none was compared.", "Sm is calculated as trivalent, with its 4f electrons held in the core, so their moment and levels are left out. Its PAW file is pslibrary's, regenerated with an added f projector that was set by agreement with VASP.", "Holding 4f in the core leaves false steps in formation energy from one lanthanide to the next. In our tests against measurement, and relative to La₂O₃, the sesquioxides in plain r²SCAN are bound too weakly by 0.4 eV for each Pr, 0.25 for Nd and 0.1 for Sm, and too strongly by up to 0.1 for Tb to Er and 0.2 for Tm. Gd's and Lu's, with 4f in the valence, are 0.15 and 0.2 too weak on that scale. The steps are smaller in alloys. The energy above the hull mostly cancels these steps. A frozen 4f shell overstates the lanthanides' contraction. In our r²SCAN tests against measured cells, insulators' volumes were typically 2% too large with Pr or Nd and 1 to 2% too small with Dy to Tm, against 0.5% too large with Y, La or Lu. Sm's empty 4f level may really lie below the conduction band, and narrow the gap.", "The gap in r²SCAN+rVV10 is usually too narrow, unless a real 4f level lies inside it."], "values": {"formation_energy_eV_per_atom": -3.256, "energy_above_hull_meV_per_atom": 4, "band_gap_eV": 4.83, "gap_is_direct": true, "least_direct_gap_eV": 4.83, "density_g_per_cm3": 5.85, "volume_Å3_per_atom": 20.38, "magnetic_order_without_4f_moments": "none", "dimensions_of_bonding": 2, "is_polar": true, "nearest_neighbours_Å": {"Y–O": 2.23, "Sm–O": 2.28, "Sm–Br": 3.17, "Y–Br": 3.19}, "neighbours": {"Sm": "4 O at 2.28 Å and 4 Br at 3.17 Å [1 more Br at 3.93 Å]", "Y": "4 O at 2.23 Å and 4 Br at 3.19 Å [1 more Br at 3.89 Å]", "O": "2 Y at 2.23 Å and 2 Sm at 2.28 Å", "Br1": "4 Y at 3.19 Å", "Br2": "4 Sm at 3.17 Å"}, "shortest_distances_of_other_pairs_Å": {"Sm–Y": 3.58, "Sm–Sm": 3.88, "Y–Y": 3.88}, "lowest_mixture_of_other_formulas": [{"formula": "SmOBr", "space_group": "P4/nmm", "share_of_atoms": 0.5, "formation_energy_eV_per_atom": -3.251, "structure_is_from": "the Materials Project"}, {"formula": "YOBr", "space_group": "P4/nmm", "share_of_atoms": 0.5, "formation_energy_eV_per_atom": -3.268, "structure_is_from": "the Materials Project"}], "energy_above_that_mixture_meV_per_atom": 4}, "structure": {"cell": {"a": 3.883, "c": 8.111}, "sites": [["Sm", "1a", 0, 0, 0], ["Y", "1b", 0.5, 0.5, 0.2835], ["O", "2c", 0.5, 0, 0.1481], ["Br", "1a", 0, 0, 0.4841], ["Br", "1b", 0.5, 0.5, 0.804]], "relaxed_in": "r²SCAN+rVV10", "before_relaxation": {"source": "a calculated one from the Open Quantum Materials Database", "space_group": "P4mm", "cell": {"a": 3.878, "c": 8.447}, "sites": [["Sm", "1a", 0, 0, 0], ["Y", "1b", 0.5, 0.5, 0.2758], ["O", "2c", 0.5, 0, 0.1428], ["Br", "1a", 0, 0, 0.4706], ["Br", "1b", 0.5, 0.5, 0.8064]]}}, "notes_on_the_results": {"notes": ["Through its 4 O and 4 Br, Sm shares faces with 4 Sm, edges with 4 Y, and corners with 4 Sm. Through its 4 O and 4 Br, Y shares faces with 4 Y, edges with 4 Sm, and corners with 4 Y.", "The strongest bonds, judged by their lengths, form layers, and the shortest contact between those is Br–Br at 3.78 Å.", "The formation energy is relative to rhombohedral Sm, hcp Y (ferromagnetic in r²SCAN+rVV10, unlike the real metal; the moments lower that metal by about 40 meV per Y atom), O₂ molecules and solid Br₂.", "No moments survive from a start with parallel spins.", "The band gap is direct, at Γ."]}, "run_times": {"relaxation_and_ground_state": ["The learned potential PET-OMat, first guess at the structure, which DFT may not use (6 atoms): 12 s on 4 vCPUs (AMD EPYC).", "Our DFT code, r²SCAN+rVV10 single point (6 atoms, 72 k-points, spin-polarised): 12 s on 4 vCPUs (Intel Xeon).", "Our DFT code, r²SCAN+rVV10 relaxation, 3 runs (6 atoms): from 8 s (72 k-points, 2 steps) to 19 s (72 k-points, 8 steps) on 4 vCPUs (Intel Xeon), summing to 37 s.", "Our DFT code, r²SCAN+rVV10 single point with band energies, 2 runs (6 atoms, 72 k-points): 7 s (bands at 3 k-points) and 12 s (bands at 69 k-points) on 4 vCPUs (Intel Xeon).", "Together these used 5.3 vCPU-minutes."]}}